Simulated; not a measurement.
{"formula": "Sr7Ge3", "space_group": "P6_3mc", "property": "relaxed structure and formation energy", "method": {"name": "r²SCAN", "program": "dft", "known_error": "On alloys and other crystals with few anions or none in our tests, it missed measured formation enthalpies by 0.05 eV per atom and volumes by 1.5% on average. Its competing phases and elements may have used any of our builds. Put on one zero, their energies agreed within 0.13 meV per atom in nine of ten, but about one magnetic run in fifty ended in another state."}, "notes": ["A learned potential took the relaxation's first steps, and DFT finished it. No distortion of lower symmetry was looked for, except any that an order of spins or orbitals brings, so the crystal may be unstable against one.", "The hull is built from a list of measured and predicted phases of these elements, in the same method. Most of those were relaxed by a learned potential and then loosely by DFT, which in a few left the potential's cell as it was.", "A label such as Sr1 counts that element's sites, in the structure's order.", "The formation energy is relative to fcc Sr (ferromagnetic in r²SCAN, unlike the real metal; the moments lower that metal by about 8 meV per Sr atom) and diamond Ge.", "Our list of phases has no other structure of this formula, so none was compared."], "caution": "Some of these results are doubtful; see the notes after them.", "values": {"formation_energy_eV_per_atom": -0.523, "energy_above_hull_meV_per_atom": 61, "cohesive_energy_eV_per_atom": 2.94, "band_gap_eV": 0.35, "gap_is_direct": false, "least_direct_gap_eV": 0.43, "density_g_per_cm3": 3.6, "volume_Å3_per_atom": 38.37, "magnetic_order": "none", "dimensions_of_bonding": 3, "is_polar": true, "nearest_neighbours_Å": {"Sr–Ge": 3.14}, "neighbours": {"Sr1": "3 Ge at 3.14 Å and 6 Sr (3 at 3.95 and 3 at 3.99 Å)", "Sr2": "3 Ge (2 at 3.19 and 1 at 3.24 Å) and 4 Sr (2 at 4.11 and 2 at 4.14 Å)", "Sr3": "4 Ge (2 at 3.25 and 2 at 3.97 Å, the nearest two 100° apart) and 10 Sr at 3.91 to 4.22 Å", "Ge": "8 Sr (6 at 3.14 to 3.25 and 2 at 3.97 Å) [1 more Sr at 4.26 Å]"}, "lowest_mixture_of_other_formulas": [{"formula": "Sr2Ge", "space_group": "Pnma", "share_of_atoms": 0.9, "formation_energy_eV_per_atom": -0.649, "structure_is_from": "the Materials Project"}, {"formula": "Sr", "share_of_atoms": 0.1}], "energy_above_that_mixture_meV_per_atom": 61}, "structure": {"cell": {"a": 11.089, "c": 7.206}, "sites": [["Sr", "2b", "1/3", "2/3", 0], ["Sr", "6c", 0.1308, 0.8692, 0.2493], ["Sr", "6c", 0.4603, 0.5397, 0.5694], ["Ge", "6c", 0.1838, 0.8162, 0.823]], "relaxed_in": "r²SCAN", "before_relaxation": {"source": "a calculated one from the Open Quantum Materials Database", "space_group": "P6_3mc", "cell": {"a": 11.14, "c": 7.108}, "sites": [["Sr", "2b", "1/3", "2/3", 0], ["Sr", "6c", 0.1305, 0.8695, 0.2503], ["Sr", "6c", 0.4595, 0.5405, 0.5604], ["Ge", "6c", 0.1838, 0.8162, 0.8164]]}}, "notes_on_the_results": {"notes": ["With a gap as narrow as this crystal's, r²SCAN can put the wrong valley lowest, as it does in Ge.", "No moments survive from a start with parallel spins.", "The band gap is indirect, from Γ to M. The least direct gap lies at M.", "In r²SCAN, a gap as narrow as this crystal's is often half the real one, or less."]}, "run_times": {"relaxation_and_ground_state": ["The learned potential PET-MAD, first guess at the structure, which DFT may not use (20 atoms): 18 s on 4 vCPUs (AMD EPYC).", "r²SCAN single point (20 atoms, 16 k-points, spin-polarised): 2.5 min on 4 vCPUs (Intel Xeon).", "r²SCAN relaxation, 2 runs (20 atoms): 17 s (80 k-points, 2 steps) and 26 s (36 k-points, 7 steps) on 16 vCPUs.", "r²SCAN single point with band energies, 2 runs (20 atoms, 45 k-points): 18 s (bands at 19 k-points) and 24 s (bands at 45 k-points) on 16 vCPUs (AMD EPYC).", "Together these used 34 vCPU-minutes."]}}